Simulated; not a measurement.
{"formula": "HfTiZnGa", "space_group": "I-4m2", "property": "magnetic ground state among collinear orders", "method": {"name": "r²SCAN", "program": "dft", "known_error": "On metals with no moment on V to Ni or in an f shell in our tests, it told rightly whether a magnet has a net moment or is an antiferromagnet in 4 of 7, gave moments to 7 of 18 that have no magnetic order, and made weak magnets' moments several times too large. Its competing phases and elements may have used any of our builds. Put on one zero, their energies agreed within 0.13 meV per atom in nine of ten, but about one magnetic run in fifty ended in another state."}, "notes": ["The moments are spins alone, and a site's is that within a sphere whose radius is about 0.4 of its atom's shortest bond.", "The values with spin–orbit coupling rest on a further run, with no atom moved and the spins started along c. All the others leave it out.", "r²SCAN can give a metal moments that are too large, or that the real one lacks, and can choose the wrong order."], "caution": "Some of these results are doubtful; see the notes after them.", "structure": {"cell": {"a": 4.133, "c": 7.809}, "sites": [["Hf", "2a", 0, 0, 0], ["Ti", "2b", 0, 0, 0.5], ["Zn", "2c", 0, 0.5, 0.25], ["Ga", "2d", 0, 0.5, 0.75]], "relaxed_in": "r²SCAN", "starting_structure": "a calculated one from the Alexandria database"}, "values": {"magnetic_order": "antiferromagnetic", "kind_of_order_is_decided_in_this_method": true, "net_moment_μB_per_formula_unit": 0.0, "site_moments_μB": {"Ti": [0.71, -0.71]}, "with_spin_orbit": {"sizes_of_spin_moments_μB": {"Ti": 0.7}}, "without_it_on_the_same_k_points": {"sizes_of_spin_moments_μB": {"Ti": 0.7}}, "list_of_orders": [{"order": "the ground state's order (spins opposed in half of the Ti–Ti pairs at 4.14 Å and half at 4.86 Å)", "energy_meV_per_magnetic_atom": -25}, {"order": "parallel spins (0.5 μB on Ti)", "energy_meV_per_magnetic_atom": 0}, {"order": "spins opposed in all of the Ti–Ti pairs at 4.14 Å and half at 4.86 Å (0.5 μB on Ti)", "energy_meV_per_magnetic_atom": 7.9}, {"order": "no moments", "energy_meV_per_magnetic_atom": 12.2}]}, "ground_state": {"method": "r²SCAN", "program": "dft", "energy_above_hull_meV_per_atom": 96}, "notes_on_the_results": {"notes": ["By their coarse meshes of k-points, the list's energies can be several meV off.", "Spins are opposed in half of the Ti–Ti pairs at 4.13 Å and in half at 4.88 Å. The spins form alternating (101) layers, 3.7 Å apart.", "This is the lowest state found from five collinear starts. The list's distances and energies, per Ti, are from rougher runs with fewer k-points, on the structure relaxed from parallel spins. With the two compared states relaxed and with the full k-points, this state lies 27 meV per Ti below parallel spins. The list leaves out further states, from +13.1 up.", "In its magnetic order, a distortion strains the crystal by up to 0.4%, which is averaged out in the structure that is given."]}}